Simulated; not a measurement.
{"formula": "MgCd4Se5", "space_group": "R3m", "property": "orbital make-up of the electronic states", "method": {"name": "r²SCAN+rVV10, with Löwdin's projections of the states", "program": "our DFT code", "known_error": "In our tests on 61 crystals, our DFT code and VASP agreed within 0.05 eV on a centre and 1 point on a share nine times in ten, but another choice of orbitals often changes a share by 10 to 60% of itself, and typically moves a centre by 0.1 eV, or by 0.3 for an early metal's d and 0.7 for a metal's p."}, "notes": ["Our DFT code projects the states on free atoms' orbitals, made orthogonal by Löwdin's method, and our own script averages over energy, so counts and shares are approximate.", "A shell's centre is the mean energy of the middle 80% of its filled states, over all its element's atoms, and its marks are the means around their 10% and 90% points. Its count includes its share of the bonds, so a formally empty shell has one too.", "In our tests against measurement (in arXiv:1505.05245 and arXiv:2007.11150), r²SCAN put the d states of Zn and Cd 1.6 to 3.2 eV too high.", "Energies are from the valence-band top, and states are counted down to −17 eV. A shell may have gaps between its marks, so its centre is a mean and needn't be a level. Weight in a distant band can pull a mark far out, and the centre too.", "The shares of the highest filled and the lowest empty state are means over any states that are degenerate with them. Those within 0.3 eV can differ, since a flatter band nearby can outweigh that state.", "These states are calculated without spin–orbit coupling, which would split Se 4p.", "The remaining notes are on the crystal's structure and ground state.", "The gap in r²SCAN+rVV10 is typically 20 to 30% too narrow, by our tests."], "caution": "Some of these results are doubtful; see the notes after them.", "values": {"filled_shells": {"Cd 4d": {"electrons_per_atom": 10.0, "centre_eV": -7.81, "lower_mark_eV": -8.0, "upper_mark_eV": -7.5}, "Se 4p": {"electrons_per_atom": 5.2, "centre_eV": -1.98, "lower_mark_eV": -4.3, "upper_mark_eV": -0.7}}, "shares_within_0.3_eV_of_the_valence_band_top_percent": {"Se 4p": 92, "Cd 4d": 6, "the rest": 2}, "shares_within_0.3_eV_of_the_conduction_band_bottom_percent": {"Se 4p": 11, "the rest": 88}, "shares_of_the_highest_filled_state_percent": {"Se 4p": 93, "Cd 4d": 6, "the rest": 1}, "shares_of_the_lowest_empty_state_percent": {"Se 4p": 3, "the rest": 97}}, "structure": {"cell": {"a": 4.291, "c": 52.52}, "sites": [["Mg", "3a", 0, 0, 0], ["Cd", "3a", 0, 0, 0.1998], ["Cd", "3a", 0, 0, 0.3981], ["Cd", "3a", 0, 0, 0.6005], ["Cd", "3a", 0, 0, 0.7991], ["Se", "3a", 0, 0, 0.1495], ["Se", "3a", 0, 0, 0.3477], ["Se", "3a", 0, 0, 0.5503], ["Se", "3a", 0, 0, 0.7488], ["Se", "3a", 0, 0, 0.9512]], "relaxed_in": "r²SCAN+rVV10", "starting_structure": "a calculated one from the Alexandria database"}, "ground_state": {"method": "r²SCAN+rVV10", "program": "our DFT code", "energy_above_hull_meV_per_atom": 7, "magnetic_order": "none"}, "notes_on_the_results": {"notes": ["The rest of the states lies in shells that aren't named, such as most elements' outer s, or in no orbital, as between the atoms. At the conduction-band bottom it is so large that the named shells are a poor description. Most metals' empty p shells aren't projected on, so their neighbours' counts and shares take in part of that weight."]}, "run_times": {"this_property": ["Our DFT code, r²SCAN+rVV10 single point with density of states (10 atoms, 7×7×7 k-mesh, 15×15×15 k-mesh for the density of states): 72 s on 16 vCPUs (AMD EPYC)."]}}